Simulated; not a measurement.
{"material": "amorphous Si₇₄Mg₂₆ oxide", "family": "silicate glasses and oxynitrides", "design": {"base": "Si", "second": "Mg", "second_percent": 26, "third": null, "third_percent": 0, "fourth": null, "fourth_percent": 0, "nitrogen": 0}, "nominal_atomic_percent": {"Mg": 9.49, "O": 63.5, "Si": 27.01}, "method": "The learned potential PET-MAD-S 1.6 cooled 6 melts of about 100 atoms (starting temperature 3800 to 4100 K) at 84 to 90 K/ps, with its pressure corrected to DFT's, to 45% of their starting temperature, and then to 300 K in a few ps. r²SCAN+rVV10 then relaxed each glass's atoms and volume at 0 K. Springs kept the hot anions from pairing. So fast a quench leaves more disorder than a real glass has, and the composition may really crystallise or unmix. VASP then calculated the cells in r²SCAN+rVV10 at one k-point, without spin. A cell counts as relaxed if no force is over 0.15 eV/Å. A learned potential proposes how the ions follow a strain or a field, and directions in which it slides are pinned. That can leave one cell's modulus a fifth too high. The moduli are Voigt's averages, an upper bound. Neighbours are counted within 1.32 times the cation's usual distance to its three nearest anions, and their means are over the cations. The mean bond length averages each kind of bond's median. The formation energy is from the elements' crystals and molecules, whose runs had their own cutoff and k-meshes, with no correction. The electrons' responses are plain r²SCAN's. The spectrum is of independent electrons on a finer mesh, with the empty bands raised by HSE06's shift. Tauc's line is fitted where α is 30,000 to 200,000 per cm, and no gap is given where it ends well below the cells' lowest transitions. The index is at 633 nm, from ε∞ in a finite field, with that spectrum's dispersion.", "check_against_measurements": {"summary": "Against measurements on dense films and bulk glasses of oxides and oxynitrides, this method's mean error, and its root-mean-square error in a change, were: density 1% low and 5% (45 cases); Young's modulus 18% low and 21% (29 cases); index 1% high and 3% (34 cases); dielectric constant κ 3% low and 37% (76 cases); Tauc gap 13% low and 23% (31 cases, and 1 with no value). Over amorphous materials of all sorts, they were 1% high and 2% for 50 bond lengths, and 1% high and 13% for 53 coordination numbers. No formation energy or thermal conductivity was compared.", "properties": {"density": {"bar": "met", "least_change_taken_as_resolved": "12%"}, "Young's modulus": {"bar": "missed, with an error in a change of 21% (23% among films), against a bar of 11% and 64% for predicting no change", "least_change_taken_as_resolved": "26%"}, "refractive index": {"bar": "missed, with an error in a change of 4.1% among films, against a bar of 3.5% and 19% for predicting no change", "least_change_taken_as_resolved": "7%"}, "dielectric constant κ": {"bar": "missed, with an error in a change of 37% (45% among films), against a bar of 15% and 90% for predicting no change", "least_change_taken_as_resolved": "57%"}, "Tauc gap": {"bar": "missed, with an error in a change of 23%, against a bar of 9% and 39% for predicting no change", "least_change_taken_as_resolved": "26%"}, "mean bond length": {"bar": "missed, with an error in a change of 2.7% among films, against a bar of 2% and 22% for predicting no change", "least_change_taken_as_resolved": "4%"}, "mean coordination number": {"bar": "missed, with an error in a change of 13% (15% among films), against a bar of 10% and 69% for predicting no change", "least_change_taken_as_resolved": "17%"}}}, "density_g_per_cm3": {"mean": 2.421, "standard_error": 0.042, "cells": 6}, "youngs_modulus_gpa": {"mean": 75.181, "standard_error": 4.459, "cells": 6}, "refractive_index": {"mean": 1.525, "standard_error": 0.007, "cells": 4}, "static_dielectric_constant": {"mean": 5.293, "standard_error": 0.05, "cells": 4}, "tauc_gap_ev": {"mean": 6.373, "standard_error": 0.08, "cells": 4}, "mean_coordination": {"mean": 4.114, "standard_error": 0.019, "cells": 6}, "mean_bond_length_angstrom": {"mean": 1.732, "standard_error": 0.004, "cells": 6}, "formation_energy_ev_per_atom": {"mean": -2.956, "standard_error": 0.006, "cells": 6}, "reuss_lower_bound_on_youngs_modulus_gpa": 68.794, "neighbours": {"Mg": {"O": {"number": 4.421, "median_distance_angstrom": 2.01}}, "O": {"Mg": {"number": 0.661, "median_distance_angstrom": 2.01}, "Si": {"number": 1.703, "median_distance_angstrom": 1.623}}, "Si": {"O": {"number": 4.006, "median_distance_angstrom": 1.623}}}, "spectrum": {"note": "Near and below the gap it includes the defect states that so fast a quench leaves.", "photon_energy_ev": [5.4, 5.9, 6.4, 6.9, 7.4, 7.9, 8.4, 8.9, 9.4], "epsilon_2": [0.0, 0.009, 0.03, 0.075, 0.145, 0.259, 0.416, 0.602, 0.809]}, "notes_on_the_results": {"remarks": ["HSE06's highest filled and lowest empty levels at Γ, which may be a defect's, lie 5.91, 5.29, 5.63, 5.98 eV apart in the cells. It puts the six levels on each side of the gap 1.13 eV further apart, on average, than r²SCAN does.", "Tauc's line is fitted to the cells' mean r²SCAN spectrum of independent electrons, raised by that much, where α is 30,000 to 200,000 cm⁻¹. α first reaches 10,000 cm⁻¹ at 6.65 eV and 100,000 cm⁻¹ at 8.40 eV.", "The cells' own indices are 1.513, 1.515, 1.529, 1.543, and those cells' mean density is 2.473 g/cm³."]}, "run_times": ["melt and quench on the learned potential PET-MAD-S 1.6 (with VASP's single points, to correct its pressure), 6 runs (99 to 101 atoms): 4,742 to 7,083 s each on 4 vCPUs (AMD EPYC, Intel Xeon).", "r²SCAN+rVV10 relaxation in VASP, 6 runs (99 to 101 atoms): 214 to 867 s each on 16 vCPUs (AMD EPYC, Intel Xeon).", "r²SCAN response to a field in VASP, 4 runs (99 to 101 atoms): 795 to 1,487 s each on 16 vCPUs (AMD EPYC, Intel Xeon).", "r²SCAN response to a field in VASP (again, by damped steps, as the Born charges had missed their sum rule) (99 atoms): 2,618 s on 16 vCPUs (AMD EPYC).", "r²SCAN+rVV10 force constants in VASP, 4 runs (99 to 101 atoms): 373 to 743 s each on 16 vCPUs (AMD EPYC, Intel Xeon).", "r²SCAN+rVV10 elastic constants in VASP, 6 runs (99 to 101 atoms): 732 to 1,144 s each on 16 vCPUs (AMD EPYC, Intel Xeon).", "HSE06 levels in VASP, 4 runs (99 to 101 atoms): 128 to 178 s each on 16 vCPUs (AMD EPYC).", "r²SCAN optical spectrum in VASP, 4 runs (99 to 101 atoms): 324 to 607 s each on 16 vCPUs (AMD EPYC, Intel Xeon)."]}